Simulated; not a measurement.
{"formula": "RuO2", "space_group": "Pa-3", "property": "relaxed structure and ground state", "method": {"name": "PBE+D3", "program": "dft", "in_general": "The crystal is relaxed with density functional theory in a plane-wave PAW code, using PBE+D3, with spin. That is PBE, a GGA functional, with the D3(BJ) correction for dispersion forces. DFT starts from a learned potential's guess (PET-MAD or PET-OMat) where that lies near the starting structure, and from the starting structure too where the guess goes far. A few collinear magnetic orders are tried wherever a moment survives, and the relaxation keeps the starting symmetry unless such an order lowers it. All this is at 0 K, for perfectly ordered crystals, without zero-point energy, spin–orbit coupling or a Hubbard U."}, "structure": {"cell": {"a": 4.852}, "sites": [["Ru", "4a", 0, 0, 0], ["O", "8c", 0.3509, 0.3509, 0.3509]], "relaxed_in": "PBE+D3", "starting_structure": "a calculated one from the Materials Project", "before_relaxation": {"space_group": "Pa-3", "cell": {"a": 4.842}, "sites": [["Ru", "4a", 0, 0, 0], ["O", "8c", 0.3509, 0.3509, 0.3509]]}}, "values": {"volume_Å3_per_atom": 9.52, "density_g_per_cm3": 7.74, "formation_energy_eV_per_atom": -0.979, "band_gap_eV": 0.0, "magnetic_order": "none"}, "notes_on_the_results": {"notes": ["Relaxed RuO₂: space group Pa-3, 12 atoms in the primitive cell, 9.52 Å³ per atom, 7.74 g/cm³", "Neighbours: Ru has 6 O at 1.99 Å [RuO₆ octahedron, angles 82 to 98°]. O has 3 Ru at 1.99 Å. The shortest Ru–Ru distance is 3.43 Å.", "Formation energy: −0.979 eV per atom, from hcp Ru (space group P6_3/mmc) and O₂ molecules.", "Magnetism: no moments. No lower state came from starting with parallel or opposed spins.", "Band gap (PBE+D3): none, so it is a metal. The density of states at the Fermi level, averaged over about 0.1 eV, is 0.47 per eV per atom."]}, "run_times": {"this_calculation": ["PBE+D3 single point, 10 runs: from 2 s (12 atoms, 250 k-points, light settings) to 51 s (24 atoms, 128 k-points, spin-polarised, light settings) on 4 vCPUs, summing to 3.0 min.", "PBE+D3 single point (24 atoms, 5×5×5 k-mesh, spin-polarised, light settings): 4 s on 16 vCPUs (AMD EPYC).", "PBE+D3 relaxation (12 atoms, 432 k-points, 4 steps): 19 s on 4 vCPUs (Intel Xeon).", "PBE+D3 single point with band energies (12 atoms, 432 k-points, bands at 121 k-points): 12 s on 4 vCPUs (Intel Xeon).", "s-dftd3, D3 dispersion energies at several volumes (12 atoms): 2 s on 4 vCPUs (AMD EPYC).", "Together these used 15 vCPU-minutes."]}}